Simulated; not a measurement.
{"formula": "SrO2", "space_group": "I4/mmm", "property": "relaxed structure and ground state", "method": {"name": "PBEsol", "program": "dft", "in_general": "The crystal is relaxed with density functional theory in a plane-wave PAW code, using PBEsol, a GGA functional, with spin. DFT starts from a learned potential's guess (PET-MAD or PET-OMat) where that lies near the starting structure, and from the starting structure too where the guess goes far. A few collinear magnetic orders are tried wherever a moment survives, and the relaxation keeps the starting symmetry unless such an order lowers it. All this is at 0 K, for perfectly ordered crystals, without zero-point energy, spin–orbit coupling, a Hubbard U or long-range dispersion forces."}, "structure": {"cell": {"a": 3.514, "c": 6.615}, "sites": [["Sr", "2a", 0, 0, 0], ["O", "4e", 0, 0, 0.3882]], "relaxed_in": "PBEsol", "starting_structure": "a measured one from the Crystallography Open Database", "before_relaxation": {"space_group": "I4/mmm", "cell": {"a": 3.55, "c": 6.55}, "sites": [["Sr", "2a", 0, 0, 0], ["O", "4e", 0, 0, 0.397]]}}, "values": {"volume_Å3_per_atom": 13.61, "density_g_per_cm3": 4.86, "formation_energy_eV_per_atom": -1.974, "band_gap_eV": 2.75, "least_direct_gap_eV": 2.75, "magnetic_order": "none"}, "measured": ["Measured at an unlisted temperature: a = 3.550 Å and c = 6.550 Å (Zeitschrift für Kristallographie 92, 344, 1935; COD 1010114). Cells that old were often given in kX units, and so may be 0.2% too short. The relaxed volume is 1.1% smaller. In the measured cell, the relaxed fractional coordinates put every atom within 0.06 Å of its measured place."], "notes_on_the_results": {"notes": ["Relaxed SrO₂: space group I4/mmm, 3 atoms in the primitive cell, 13.61 Å³ per atom, 4.86 g/cm³", "Neighbours: Sr has 10 O (2 at 2.57 and 8 at 2.59 Å). O has 1 O at 1.48 Å and 5 Sr (1 at 2.57 and 4 at 2.59 Å). The shortest Sr–Sr distance is 3.51 Å.", "Formation energy: −1.974 eV per atom, from fcc Sr (space group Fm-3m) and O₂ molecules.", "Magnetism: no moments survive from a start with parallel spins.", "Band gap (PBEsol): 2.75 eV, direct, at the zone-boundary point k = (0, 0, 1). Here k is in the reciprocal axes of the conventional cell."]}, "run_times": {"this_calculation": ["PBEsol single point, 2 runs (3 atoms): 4 s (200 k-points, spin-polarised) and 5 s (972 k-points) on 4 vCPUs (AMD EPYC).", "PBEsol relaxation (3 atoms, 200 k-points, 7 steps): 6 s on 4 vCPUs (AMD EPYC).", "PBEsol single point with band energies, 2 runs (3 atoms, 245 k-points): 5 s (bands at 163 k-points) and 5 s (bands at 3 k-points) on 4 vCPUs.", "Together these used 1.7 vCPU-minutes."]}}